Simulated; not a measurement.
{"formula": "ScAgAs2", "space_group": "P4/nmm", "property": "electric field gradients and quadrupole couplings", "method": {"name": "r²SCAN", "program": "dft", "known_error": "In our tests on 74 crystals, 83 quadrupole couplings of various elements lay typically 10% from the measured ones, and within 25% four times in five, though small ones can be far off."}, "notes": ["The gradients are for atoms at rest. Vzz is the tensor's principal value of largest size. A coupling is the size of eQVzz/h, for the isotope's tabulated quadrupole moment Q (Stone, IAEA, INDC(NDS)-0833, 2021). A site's number counts its element's sites in the structure's order."], "caution": "Some of these results are doubtful; see the notes after them.", "values": {"sites": {"Sc": {"Vzz_1e21_V_per_m2": 1.67, "asymmetry": 0.0, "isotope": "45Sc", "quadrupole_coupling_size_MHz": 8.9, "highest_NQR_line_MHz": 1.91}, "Ag": {"Vzz_1e21_V_per_m2": 1.59, "asymmetry": 0.0}, "As1": {"Vzz_1e21_V_per_m2": -26.2, "asymmetry": 0.0, "Vzz_axis": "along c", "isotope": "75As", "quadrupole_coupling_size_MHz": 197, "highest_NQR_line_MHz": 98.7}, "As2": {"Vzz_1e21_V_per_m2": 14.0, "asymmetry": 0.0, "Vzz_axis": "along c", "isotope": "75As", "quadrupole_coupling_size_MHz": 105, "highest_NQR_line_MHz": 52.7}}}, "structure": {"origin_choice": 2, "cell": {"a": 3.834, "c": 10.183}, "sites": [["Sc", "2c", 0.25, 0.25, 0.2817], ["Ag", "2a", 0.75, 0.25, 0], ["As", "2b", 0.75, 0.25, 0.5], ["As", "2c", 0.25, 0.25, 0.8019]], "relaxed_in": "r²SCAN", "starting_structure": "a guess, made by putting other elements into a known structure and scaling its cell"}, "ground_state": {"method": "r²SCAN", "program": "dft", "energy_above_hull_meV_per_atom": 112, "magnetic_order": "none"}, "notes_on_the_results": {"notes": ["By Löwdin's projections, As1's p orbital along the axis of Vzz holds 1.44 electrons, and the two across it 1.02 each on average; As2's p orbital along the axis of Vzz holds 1.28 electrons, and the two across it 1.41 each on average. These counts move charge from anions to cations, so they compare only between sites with like neighbours, and to about 0.03 electron. In our tests such counts followed large changes of a gradient, but not always those of about 10%.", "At Sc and Ag, a coarser mesh of k-points may change the gradient by up to a quarter, or by 0.04 × 10²¹ V/m² where it is small."]}, "run_times": {"this_property": ["r²SCAN single point with electric field gradients (8 atoms, 2,700 k-points): 14 s on 16 vCPUs (AMD EPYC).", "r²SCAN single point with electric field gradients (8 atoms, 1,296 k-points): 28 s on 4 vCPUs (AMD EPYC).", "r²SCAN single point (8 atoms, 588 k-points): 24 s on 4 vCPUs (AMD EPYC).", "Together these used 7.2 vCPU-minutes."]}}